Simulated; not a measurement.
{"formula": "V2Pd6Au", "space_group": "C2/m", "property": "orbital make-up of the electronic states", "method": {"name": "r²SCAN, with Löwdin's projections of the states", "program": "our DFT code", "known_error": "In our tests on 61 crystals, our DFT code and VASP agreed within 0.05 eV on a centre and 1 point on a share nine times in ten, but another choice of orbitals often changes a share by 10 to 60% of itself, and typically moves a centre by 0.1 eV, or by 0.3 for an early metal's d and 0.7 for a metal's p."}, "notes": ["Our DFT code projects the states on free atoms' orbitals, made orthogonal by Löwdin's method, and our own script averages over energy, so counts and shares are approximate.", "A shell's centre is the mean energy of the middle 80% of its filled states, over all its element's atoms, and its marks are the means around their 10% and 90% points. Its count includes its share of the bonds, so a formally empty shell has one too.", "Energies are from the Fermi level, and states are counted down to −12 eV, or −17 for V 3d. A shell may have gaps between its marks, so its centre is a mean and needn't be a level. Weight in a distant band can pull a mark far out, and the centre too.", "Densities of states are of both spins, and are converged to about 5%, except beside narrow peaks and in dips. Those at the Fermi level are averaged over about 0.1 eV, so beside a steep edge they take in its tail.", "The rest of the states lies in shells that aren't named, such as most elements' outer s, or in no orbital, as between the atoms. Most metals' empty p shells aren't projected on, so their neighbours' counts and shares take in part of that weight.", "These states are calculated without spin–orbit coupling, which would split Au 5d.", "The remaining notes are on the crystal's structure and ground state.", "r²SCAN can give a metal moments that are too large, or that the real one lacks, and can choose the wrong order."], "values": {"filled_shells": {"V 3d": {"electrons_per_atom": 3.7, "centre_eV": -1.77, "lower_mark_eV": -4.7, "upper_mark_eV": -0.2}, "Pd 4d": {"electrons_per_atom": 9.3, "centre_eV": -2.98, "lower_mark_eV": -5.0, "upper_mark_eV": -1.0}, "Au 5d": {"electrons_per_atom": 9.6, "centre_eV": -4.86, "lower_mark_eV": -5.9, "upper_mark_eV": -2.1}}, "states_at_the_fermi_level_per_eV_per_atom": 0.68, "mean_states_per_eV_per_atom_in_ranges_from_the_fermi_level": {"−1.5 to 0 eV": 1.13, "−0.3 to 0 eV": 0.85, "0 to 0.3 eV": 0.69, "0 to 1.5 eV": 0.71}, "shares_at_the_fermi_level_percent": {"V 3d": 49, "Pd 4d": 34, "Au 5d": 2, "the rest": 15}, "states_at_the_fermi_level_per_eV_per_atom_of_its_element": {"V 3d": 1.47, "Pd 4d": 0.35, "Au 5d": 0.11}}, "structure": {"cell": {"a": 8.778, "b": 3.893, "c": 8.287, "beta": 108.51}, "sites": [["V", "4i", 0.3254, 0, 0.7658], ["Pd", "4i", 0.0015, 0, 0.3316], ["Pd", "4i", 0.3312, 0, 0.4431], ["Pd", "4i", 0.3328, 0, 0.1114], ["Au", "2a", 0, 0, 0]], "relaxed_in": "r²SCAN", "starting_structure": "a calculated one from the Alexandria database"}, "ground_state": {"method": "r²SCAN", "program": "our DFT code", "energy_above_hull_meV_per_atom": 10, "magnetic_order": "antiferromagnetic"}, "notes_on_the_results": {"notes": ["Within 1.5 eV of the Fermi level the density of states, per eV and atom and averaged over about 0.1 eV, is highest (1.51) at the lower end of that range. Within 1.5 eV of the Fermi level it is lowest (0.59) at +0.90 eV."]}, "run_times": {"this_property": ["Our DFT code, r²SCAN single point with density of states (18 atoms, 200 k-points, 1,350-point k-mesh for the density of states, spin-polarised): 3.9 min on 16 vCPUs (AMD EPYC)."]}}